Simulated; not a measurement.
{"formula": "Bi2ZnB2O7", "space_group": "Pba2", "property": "band gap", "method": {"name": "HSE06, without phonons or spin–orbit coupling, but for the values that name the coupling", "program": "dft", "known_error": "In our tests on 56 compounds of Tl, Pb or Bi, HSE06 without spin–orbit coupling missed the measured gap by 0.5 eV on average, and was usually too wide."}, "notes": ["The change that spin–orbit coupling makes to the gap is from HSE06 made self-consistent with it.", "HSE06's band edges weren't searched for again with the coupling, so its gap with that may really be narrower.", "In our tests on 16 gaps under 4 eV, HSE06 with the coupling was 0.2 eV narrower than measured on average, and it can be 1 eV narrower in an ionic crystal.", "Coordinates of k are in the reciprocal axes of the conventional cell."], "caution": "The crystal's structure or ground state is in some doubt; see the notes after the results.", "structure": {"cell": {"a": 10.832, "b": 11.007, "c": 4.903}, "sites": [["Bi", "4c", 0.0155, 0.1873, 0], ["Bi", "4c", 0.1801, 0.5326, -0.0025], ["Zn", "4c", 0.241, 0.2597, 0.5087], ["B", "4c", 0.0151, 0.6271, 0.4552], ["B", "4c", 0.1158, 0.9801, 0.495], ["O", "2a", 0, 0, 0.6196], ["O", "2b", 0, 0.5, 0.3651], ["O", "4c", 0.0214, 0.6411, 0.751], ["O", "4c", 0.086, 0.298, 0.3315], ["O", "4c", 0.1306, 0.672, 0.3134], ["O", "4c", 0.1346, 0.0233, 0.2399], ["O", "4c", 0.198, 0.9157, 0.6429], ["O", "4c", 0.2, 0.175, 0.8421]], "relaxed_in": "r²SCAN", "starting_structure": "a measured one from the Crystallography Open Database"}, "values": {"band_gap_eV": 3.73, "gap_type": "indirect", "valence_top_at": "Γ", "conduction_bottom_at": "zone-boundary point k = (0, 0, 0.5)", "least_direct_gap_eV": 3.96, "least_direct_gap_at": "zone-boundary point k = (0, 0, 0.5)", "band_gap_with_spin_orbit_eV": 3.43, "least_direct_gap_with_spin_orbit_eV": 3.67}, "measured": ["Measured on Bi2ZnOB2O6 (phase not stated): band gap 3.03 eV."], "ground_state": {"method": "r²SCAN", "program": "dft", "energy_above_hull_meV_per_atom": 0, "band_gap_eV": 2.96, "band_gap_with_spin_orbit_eV": 2.68, "magnetic_order": "none"}, "notes_on_the_results": {"notes": ["The remaining notes are on the crystal's structure and ground state.", "The ground state's band edges weren't searched for again with spin–orbit coupling, so its gap with that may be too wide."]}, "run_times": {"this_property": ["HSE06 single point with band energies (48 atoms, 20 k-points, bands at 6 k-points): 51 s on 32 vCPUs (AMD EPYC).", "HSE06 single point (48 atoms, 8 k-points): 40 s on 16 vCPUs (AMD EPYC).", "HSE06+SOC single point (48 atoms, 8 k-points): 2.9 min on 32 vCPUs (AMD EPYC).", "Together these used 2.2 vCPU-hours."]}}